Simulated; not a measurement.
{"formula": "CaMgCu2Si2", "space_group": "P-3m1", "property": "Bader charges", "method": {"name": "r²SCAN, with Bader's analysis of the density", "program": "our DFT code", "known_error": "In our tests on over 100 crystals, our DFT code's and VASP's mean charges of an element differed by 0.01 e in the median, and by about 0.3 e at most, in perchlorates, where our DFT code's match a calculation with all the electrons."}, "notes": ["A Bader charge is not an oxidation state: in a salt it's usually smaller, and in an alloy it also counts how the atoms share the space.", "Our own script averages the atoms' charges, and gives any maximum of the density on a bond between two like atoms of a non-metal or metalloid to those atoms.", "Electrons between the atoms, as in an electride, count as an atom's unless the density has a maximum there."], "structure": {"cell": {"a": 4.128, "c": 6.914}, "sites": [["Ca", "1a", 0, 0, 0], ["Mg", "1b", 0, 0, 0.5], ["Cu", "2d", "1/3", "2/3", 0.3178], ["Si", "2d", "1/3", "2/3", 0.7143]], "relaxed_in": "r²SCAN", "starting_structure": "a calculated one from the Alexandria database"}, "values": {"mean_charges_e": {"Ca": 1.39, "Mg": 1.63, "Cu": -0.64, "Si": -0.87}, "mean_basin_volumes_Å3": {"Ca": 13.9, "Mg": 5.3, "Cu": 17.8, "Si": 23.6}}, "ground_state": {"method": "r²SCAN", "program": "our DFT code", "energy_above_hull_meV_per_atom": 85, "magnetic_order": "none"}, "run_times": {"this_property": ["Our DFT code, r²SCAN single point with Bader charges (6 atoms, 1,029 k-points): 16 s on 4 vCPUs (AMD EPYC)."]}}